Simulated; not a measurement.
{"formula": "Pb2USe4", "space_group": "Pbam", "property": "relaxed structure and formation energy", "method": {"name": "r²SCAN+rVV10", "program": "dft", "known_error": "On compounds of Pa to Cm in our tests, with or without rVV10, it missed over 50 measured formation enthalpies by 0.07 to 0.08 eV per atom and 147 volumes by 2.2% on average. Its competing phases and elements may have used any of our builds. Put on one zero, their energies agreed within 0.13 meV per atom in nine of ten, but about one magnetic run in fifty ended in another state."}, "notes": ["A learned potential took the relaxation's first steps, and DFT finished it. No distortion of lower symmetry was looked for, except any that an order of spins or orbitals brings, so the crystal may be unstable against one.", "The values with spin–orbit coupling rest on a further run, with no atom moved and the spins started along c. All the others leave it out. With Pa to Cm we haven't tested the coupling's effect on the formation energy against measurement, and it can differ much between functionals and between programs.", "The hull is built from a list of measured and predicted phases of these elements, in the same method. Most of those were relaxed by a learned potential and then loosely by DFT, which in a few left the potential's cell as it was.", "In our tests the cohesive energies of Th to Cm missed by up to 1 eV per atom.", "Without spin–orbit coupling, which lowers free atoms of Tl, Pb, Bi and Po, the cohesive energy is too high.", "A label such as Se1 counts that element's sites, in the structure's order.", "The formation energy is relative to fcc Pb, α-U and trigonal Se.", "Our list of phases has no other structure of this formula, so none was compared.", "A partly filled 5f shell has several states in r²SCAN, and a calculation can end in one that is up to 0.1 eV per atom above the lowest, with another gap and another ranking of the magnetic orders.", "The moments on uranium are the spins alone, without the orbital moment, which opposes the spin and is usually as large or larger. The real moments on uranium, and their order, may be quite different, or they may vanish.", "Uranium has no stable isotope, so this crystal is radioactive.", "With spin–orbit coupling a gap in r²SCAN+rVV10 is usually too narrow, so it needn't be nearer the real one than the gap without.", "r²SCAN+rVV10 can choose the wrong magnetic order, or give one to a crystal that really has none."], "values": {"formation_energy_eV_per_atom": -1.007, "energy_above_hull_meV_per_atom": 28, "cohesive_energy_eV_per_atom": 4.3, "band_gap_eV": 0.52, "gap_is_direct": false, "least_direct_gap_eV": 0.73, "density_g_per_cm3": 7.64, "volume_Å3_per_atom": 30.06, "magnetic_order": "ferromagnetic", "kind_of_order_is_decided_in_this_method": true, "net_moment_μB_per_formula_unit": 2.0, "formation_energy_with_spin_orbit_eV_per_atom": -0.948, "band_gap_with_spin_orbit_eV": 0.39, "dimensions_of_bonding": 3, "is_polar": false, "nearest_neighbours_Å": {"U–Se": 2.81, "Pb–Se": 2.92}, "neighbours": {"Pb": "6 Se at 2.92 to 3.35 Å [1 more Se at 3.84 Å]", "U": "6 Se (2 at 2.81 and 4 at 2.87 Å) [USe₆ octahedron, angles 84 to 96°]", "Se1": "2 U at 2.87 Å and 2 Pb at 2.92 and 3.35 Å", "Se2": "1 U at 2.81 Å and 4 Pb (2 at 2.93 and 2 at 3.27 Å)"}, "lowest_mixture_of_other_formulas": [{"formula": "PbU2Se5", "space_group": "P2_1/c", "share_of_atoms": 0.571, "formation_energy_eV_per_atom": -1.31, "structure_is_from": "the Materials Project"}, {"formula": "PbSe", "space_group": "Fm-3m", "share_of_atoms": 0.429, "formation_energy_eV_per_atom": -0.669, "structure_is_from": "the Materials Project"}], "energy_above_that_mixture_meV_per_atom": 28}, "structure": {"cell": {"a": 7.629, "b": 12.951, "c": 4.26}, "sites": [["Pb", "4g", 0.1254, 0.332, 0], ["U", "2b", 0, 0, 0.5], ["Se", "4g", 0.2406, 0.0435, 0], ["Se", "4h", 0.1191, 0.7946, 0.5]], "relaxed_in": "r²SCAN+rVV10", "before_relaxation": {"source": "a calculated one from the Alexandria database", "space_group": "Pbam", "cell": {"a": 7.669, "b": 13.497, "c": 4.232}, "sites": [["Pb", "4g", 0.1315, 0.3355, 0], ["U", "2b", 0, 0, 0.5], ["Se", "4g", 0.2406, 0.0406, 0], ["Se", "4h", 0.1114, 0.7999, 0.5]]}}, "notes_on_the_results": {"notes": ["Through its 6 Se, Pb shares edges with 5 Pb and 2 U, and corners with 4 Pb (Pb–Se–Pb 159°) and 4 U. Through its 6 Se, U shares edges with 4 Pb and 2 U, and corners with 8 Pb.", "The band gap is indirect, from Γ to the zone-boundary point k = (0, 0, 0.5). Both edges of the gap belong to the majority spin. The least direct gap within one spin lies at Γ. r²SCAN puts the filled 5f levels of uranium too high and the empty ones too low, so the real gap may be much wider than r²SCAN's. Here k is in the reciprocal axes of the conventional cell.", "Spin–orbit coupling changes the gap by at most a third, and on average narrows the direct gaps by under a third of the least one, so the bands are taken not to be inverted by it."]}, "run_times": {"relaxation_and_ground_state": ["The learned potential PET-OMat, first guess at the structure, which DFT may not use (14 atoms): 14 s on 4 vCPUs (AMD EPYC).", "r²SCAN+rVV10 single point, 6 runs (14 atoms): from 15 s (30 k-points, light settings) to 90 s (32 k-points, spin-polarised, light settings) on 4 vCPUs (Intel Xeon), summing to 5.6 min.", "r²SCAN+rVV10 single point, 7 runs (spin-polarised): from 15 s (14 atoms, 30 k-points, light settings) to 94 s (28 atoms, 16 k-points, light settings) on 16 vCPUs (Intel Xeon), summing to 4.6 min.", "r²SCAN+rVV10 relaxation, 4 runs (14 atoms, spin-polarised): from 3.6 min (135 k-points, 2 steps) to 7.6 min (48 k-points, 11 steps) on 16 vCPUs (Intel Xeon), summing to 20 min.", "r²SCAN+rVV10 relaxation (28 atoms, 48 k-points, spin-polarised, 2 steps): 30 min on 32 vCPUs (Intel Xeon).", "r²SCAN+rVV10 relaxation, with its SCF unconverged (28 atoms, 48 k-points, spin-polarised): 20 min on 16 vCPUs (Intel Xeon).", "r²SCAN+rVV10 single point with band energies, 4 runs (14 atoms, spin-polarised): from 16 s (30 k-points, bands at 16 k-points) to 67 s (96 k-points, bands at 90 k-points) on 16 vCPUs (Intel Xeon), summing to 2.7 min.", "r²SCAN+rVV10+SOC single point with band energies, 2 runs (14 atoms, 30 k-points): 85 s (bands at 16 k-points) and 96 s (with a search for the band edges over many further k-points) on 16 vCPUs (Intel Xeon).", "Together these used 30 vCPU-hours."]}}